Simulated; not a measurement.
{"formula": "C8H5F2N3S", "space_group": "P2_1/c", "property": "refractive index and optical absorption", "method": {"name": "r²SCAN+rVV10 by independent particles, moved to HSE06's gap, without excitons, local fields, phonons or spin–orbit coupling", "program": "dft", "known_error": "In our tests on three crystals of molecules or rare-gas atoms the refractive index was 6 to 9% too high, partly because their relaxed cells are denser than the measured ones."}, "notes": ["Local fields, which are strong in a molecule or a molecular ion, would lower the index most along its bonds, and can halve the birefringence.", "The onsets rest on HSE06's gap, which is too narrow in such crystals, and leave out excitons, which lower a real edge and so take back much of that error, or reverse it. In our two tests, that gap lay 0.3 and 0.4 eV above the measured edge of absorption.", "The remaining notes are on the crystal's structure and ground state.", "In a crystal of molecules, the gap in r²SCAN+rVV10 was typically 35 to 45% narrower than by G₀W₀ in our tests."], "caution": "Some of these results are doubtful; see the notes after them.", "values": {"refractive_index_at_long_wavelengths": 1.89, "electronic_permittivity": 3.56, "refractive_index_at_589_nm": 1.97, "refractive_index_at_589_nm_by_polarisation": {"at 30° from a": 1.63, "at 23° from c": 2.02, "along b": 2.22}, "birefringence_at_long_wavelengths": 0.49, "birefringence_at_589_nm": 0.596, "abbe_number": 13, "onset_of_direct_absorption_at_1_per_μm_eV": 3.63, "onset_above_band_gap_eV": 0.04, "onset_of_direct_absorption_at_10_per_μm_eV": 3.7, "direct_absorption_at_589_nm_per_μm": 0, "efficiency_of_an_ideal_solar_cell_0.5_μm_thick_by_direct_absorption_percent": 0.8}, "structure": {"cell": {"a": 8.444, "b": 8.788, "c": 10.799, "beta": 96.93}, "sites": [["C", "4e", 0.0783, 0.2162, 0.1537], ["C", "4e", 0.1063, 0.1564, 0.5834], ["C", "4e", 0.1368, 0.077, 0.1214], ["C", "4e", 0.1892, 0.1699, 0.4804], ["C", "4e", 0.2254, 0.0564, 0.0208], ["C", "4e", 0.2453, 0.1886, 0.9519], ["C", "4e", 0.292, 0.5895, 0.4901], ["C", "4e", 0.3904, 0.6839, 0.9008], ["H", "4e", 0.0129, 0.2236, 0.2336], ["H", "4e", 0.0641, 0.046, 0.6096], ["H", "4e", 0.2136, 0.0733, 0.4236], ["H", "4e", 0.4379, 0.591, 0.7391], ["H", "4e", 0.5038, 0.0166, 0.3752], ["N", "4e", 0.3312, 0.6968, 0.5717], ["N", "4e", 0.3868, 0.6749, 0.023], ["N", "4e", 0.4404, 0.5723, 0.8317], ["S", "4e", 0.3243, 0.6413, 0.3385], ["F", "4e", 0.1036, 0.5447, 0.6892], ["F", "4e", 0.3249, 0.1762, 0.8517]], "relaxed_in": "r²SCAN+rVV10", "starting_structure": "a measured one from the Crystallography Open Database"}, "ground_state": {"method": "r²SCAN+rVV10", "program": "dft", "energy_above_hull_meV_per_atom": 323, "magnetic_order": "none"}, "notes_on_the_results": {"notes": ["Every transition is moved up by 0.75 eV, which makes the least direct gap 3.59 eV, as in HSE06. That is also its band gap.", "The transition across r²SCAN+rVV10's least direct gap, at Γ, is forbidden or nearly so: its Kane energy 2|p|²/m is under 0.01 eV. The first transition at that point whose mean Kane energy is 1 eV or more lies 0.29 eV higher.", "Some polarisation reaches 1 per μm at 3.62 eV, but from 4.40 to 4.59 eV none does, and only at 4.91 eV do they all. The first polarisation lies along b and the last at 31° from a, 90° apart. In between, the strongest absorption falls back to 0.00 per μm, at 4.42 eV.", "Up to 11 eV, the mean ε₂, smoothed by 0.1 eV, has peaks of 6.8 at 4.0 eV, 2.4 at 5.0 eV and 4.1 at 6.2 eV.", "A weaker band lies below the main absorption, and the onset at 1 per μm may be either's.", "The remaining notes are on the crystal's structure and ground state.", "Its volume ends 8% smaller and its cell's a ends 7% shorter than in the measured structure from which it began. The calculation leaves out thermal and zero-point expansion."]}, "run_times": {"this_property": ["HSE06 single point with band energies (76 atoms, 12 k-points, bands at 6 k-points): 43 s on 32 vCPUs (Intel Xeon).", "r²SCAN+rVV10 single point with independent-particle optics (76 atoms, 24 k-points, 333 bands, k·p interpolation between the k-points): 94 s on 16 vCPUs (Intel Xeon).", "r²SCAN+rVV10 single point with independent-particle optics (76 atoms, 24 k-points, 1 k-point for the optics, 108 empty bands): 51 s on 16 vCPUs (Intel Xeon).", "Together these used 62 vCPU-minutes."]}}